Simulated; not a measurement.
{"material": "amorphous Al₂Hf₂O₇ on monolayer WSe₂", "family": "amorphous insulators on monolayer channels", "design": {"channel": "WSe2", "host": "Hf", "guest": "Al", "share": 0.5, "nitrogen": 0}, "what": "band alignment of amorphous Al₂Hf₂O₇ and monolayer WSe₂, as the mean of 16 stacks", "method": "A stack is periodic, with one perfect trigonal prismatic sheet of 12 formula units between the two faces of a film of the insulator. The film was melted and quenched alone by the learned potential PET-MAD, with every mass set to 25 u, and four hydrogens on each face, which extra anions balance (two H₂O in an oxide). Restraints kept it within 21 Å, the anions apart, and each hydrogen on an anion near its face. That potential, with D3's dispersion, laid the sheet on the film and set the stack's height. Then r²SCAN+rVV10 relaxed its atoms for up to about eight steps at Γ, and r²SCAN at one other k-point lined up the sheet and the film's middle by the potentials at their atoms. The insulator's edges are medians over 6 cells of the glass alone, which PET-MAD quenched and r²SCAN relaxed. They are from PBE0 with 1/ε∞ of exact exchange, in one snapshot of PET-MAD's zero-point and 300 K vibrations. The sheet is cut from the 2H crystal, as r²SCAN+rVV10 relaxes that. Its edges are the free sheet's in HSE06, each moved as spin–orbit coupling moves r²SCAN's. The code is our DFT code, but for the crystal, the spin–orbit shifts and the glass's ε∞, which are VASP's. The optical permittivity is from r²SCAN in VASP.", "check_against_measurements": {"summary": "This method failed its check, against 20 barriers for holes by photoemission on MoS₂ and WS₂ of one or more layers. A change of insulator was 1.31 eV off (root mean square), where 0.5 was allowed and predicting no change gives 1.28. The values were 1.0 eV off, and the worst, one each of TiO₂ and ZnO, 2.5 eV. Three changes of channel on silica were 0.95 eV off, against 0.57. Six conduction edges by internal photoemission were from 0.4 eV too low to 1.4 eV too high. These figures are from before hydrogen was tethered to the anions in the melt. The channel's gap, which the barrier for electrons subtracts, is unchecked, as are the density, the permittivity and the bonds.", "properties": {}}, "caveats": ["The barriers rest on the dipoles of the film's faces, which the potential and the assumed amount of hydrogen set, and the standard errors leave that out. The potential feels no long-range field, and nothing keeps a film unpolarised. So a stack's barriers are for the film's middle, between faces whose own can differ by 2 eV. An insulator that is grown on a sheet may meet it quite differently, and its screening of the sheet's gap isn't included.", "A stack has a gap if r²SCAN gives it over 0.3 eV at its one k-point. The others are averaged in, and the mean is unsound if they are the majority.", "By our own rule, a cell is partly crystallised if its cations' strongest Bragg peak is over half a perfect crystal's. Glassy ones have 0.15 to 0.4 of it, and some lie between.", "The hybrid's gaps of these glasses can miss those of real films by about 2 eV either way. Silica's is 9.9 eV against a measured 8.9 (Afanas'ev and Stesmans, 2000).", "The quick quench leaves defects in some films, such as molecules of water, or silicon with under four anions."], "percent_of_stacks_with_a_gap": 100.0, "channel_gap_ev": 1.763, "values": {"electron_barrier_ev": 1.553, "hole_barrier_ev": 3.326, "insulator_gap_ev": 6.642, "density_g_cm3": 6.537, "optical_permittivity": 3.517}, "standard_errors_of_sampling": {"electron_barrier_ev": 0.104, "hole_barrier_ev": 0.109, "insulator_gap_ev": 0.091, "density_g_cm3": 0.043, "optical_permittivity": 0.029}, "standard_deviation_between_stacks_ev": 0.381, "with_the_glass_edges_from": {"r2scan": {"electron_barrier_ev": 0.901, "hole_barrier_ev": 2.078}, "hse06": {"electron_barrier_ev": 1.209, "hole_barrier_ev": 2.844}, "dielectric_dependent_pbe0_at_rest": {"electron_barrier_ev": 1.659, "hole_barrier_ev": 3.456}}, "partly_crystallised_but_counted_with_the_rest": {"stacks": "0 of 16", "cells_of_the_glass": "0 of 6"}, "estimate_for_four_sheets": {"how": "No such stack was calculated. Four free sheets' edges are placed by the potentials at their outermost sheet's atoms, in the monolayer's line-up. They are from a 6×6 k-mesh, which can widen the gap by about 0.1 eV.", "electron_barrier_ev": 1.669, "hole_barrier_ev": 3.383, "channel_gap_ev": 1.59}, "definitions": "The barrier for holes is the channel's valence edge less the insulator's, and that for electrons is the insulator's conduction edge less the channel's. By our own rule, the glass's valence edge passes over one filled level for every 20 anions, which in oxides usually puts it 0.2 to 0.7 eV under the highest, and with nitrogen can put it further. Its conduction edge passes over up to as many empty levels that are spread over fewer than ten atoms.", "run_times": ["r²SCAN and HSE06 on the channel in our DFT code, 2 runs (3 to 12 atoms): 24 to 45 s each on 16 vCPUs (AMD EPYC, Intel Xeon).", "melt, quench and vibrations of the glass with PET-MAD, 6 runs (110 atoms): 1,183 to 3,055 s each on 4 vCPUs (AMD EPYC, Intel Xeon).", "r²SCAN relaxation of the glass in our DFT code, 6 runs (110 atoms): 103 to 421 s each on 16 vCPUs (AMD EPYC, Intel Xeon).", "levels of the glass in our DFT code, once with HSE06 and twice with dielectric-dependent PBE0, 6 runs (110 atoms): 289 to 497 s each on 16 vCPUs (AMD EPYC).", "melt and quench of the film with PET-MAD, 16 runs (144 atoms): 2,312 to 3,103 s each on 4 vCPUs (AMD EPYC).", "relaxation of the sheet on the film with PET-MAD and D3, 16 runs (180 atoms): 333 to 708 s each on 4 vCPUs (AMD EPYC, Intel Xeon).", "r²SCAN+rVV10 relaxation of the stack in our DFT code, 16 runs (180 atoms): 97 to 566 s each on 16 vCPUs (AMD EPYC, Intel Xeon)."]}